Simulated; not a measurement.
{"formula": "Ca3Al3NbSi2O14", "space_group": "P321", "property": "effective masses", "method": {"name": "r²SCAN without spin–orbit coupling or phonons, as the bare bands' conductivity masses, averaged over each edge's carriers at 300 K", "program": "The DFT code and BoltzTraP2 26.3.1"}, "notes": ["A carrier's mass is the harmonic mean over directions.", "The distance to the next band is the least at one k-point, among the states within 0.1 eV of the edge.", "Values are capped at 50 mₑ. A heavier mass is only rough, and the interpolation's noise can make it far too light.", "Coordinates of k are in the reciprocal axes of the conventional cell.", "The remaining notes are on the crystal's structure and ground state.", "In a wide-gap oxide of Ti, V, Nb, Ta, Mo or W, the gap in r²SCAN is typically 0 to 15% below the measured edge of absorption, by our tests."], "caution": "Some of these results are doubtful; see the notes after them.", "structure": {"cell": {"a": 8.01, "c": 4.912}, "sites": [["Ca", "3e", 0.4232, 0, 0], ["Al", "3f", 0.7435, 0, 0.5], ["Nb", "1a", 0, 0, 0], ["Si", "2d", "1/3", "2/3", 0.4558], ["O", "2d", "1/3", "2/3", 0.7812], ["O", "6g", 0.0904, 0.2269, 0.7579], ["O", "6g", 0.155, 0.6835, 0.3197]], "relaxed_in": "r²SCAN", "starting_structure": "a calculated one from the Materials Cloud three-dimensional crystals database, as copied in the data set Massive Atomic Diversity"}, "values": {"electron_mass_mₑ": 3.7, "electron_masses_by_direction_mₑ": {"in the ab plane": "over 50", "along c": 1.3}, "electron_density_of_states_mass_mₑ": 7.3, "effective_density_of_conduction_states_at_300_K_per_cm3": 5e+20, "conduction_bottom_at": "Γ", "distance_to_the_next_conduction_band_eV": 0.01, "hole_mass_mₑ": 5.3, "hole_masses_by_direction_mₑ": {"in the ab plane": 12, "along c": 2.6}, "hole_density_of_states_mass_mₑ": 8.4, "effective_density_of_valence_states_at_300_K_per_cm3": 6.1e+20, "valence_top_at": "near k = (0, 0, 0.33)", "distance_to_the_next_valence_band_eV": 0.0}, "ground_state": {"method": "r²SCAN", "program": "dft", "energy_above_hull_meV_per_atom": 17, "magnetic_order": "none"}, "notes_on_the_results": {"notes": ["Electrons, whose edge lies at Γ: 84 mₑ in the ab plane and 1.26 along c, with a harmonic mean of 3.68. Their density-of-states mass, with all bands and valleys, is 7.32 mₑ. At the edge's own wavevector, the next band lies 0.34 eV higher. Among the states within 0.1 eV of the edge, that vertical distance falls to about 0.01 eV."], "on_the_method": {"known_error": "We have no test on bands as narrow as its electrons' and holes', whose masses depend strongly on the functional, and whose real carriers often hop as small polarons."}}, "run_times": {"this_property": ["r²SCAN single point with band energies, 3 runs (23 atoms, 36 k-points): from 8 s (bands at 1 k-point) to 32 s (bands at 31 k-points) on 4 vCPUs, summing to 49 s.", "r²SCAN single point with band energies, 4 runs (23 atoms, 36 k-points): from 32 s (bands at 207 k-points) to 48 s (bands at 320 k-points) on 16 vCPUs (AMD EPYC), summing to 2.6 min.", "BoltzTraP2, band interpolation and Boltzmann transport (23 atoms, 9 bands, 468 irreducible k-points): 22 s on 4 vCPUs (AMD EPYC).", "Together these used 46 vCPU-minutes."]}}